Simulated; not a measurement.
{"material": "amorphous Mg₀.₇Ta₀.₃O₁.₄₅ on monolayer MoS₂", "family": "amorphous insulators on monolayer channels", "design": {"channel": "MoS2", "host": "Mg", "guest": "Ta", "share": 0.3, "nitrogen": 0}, "what": "one periodic stack of amorphous Mg₀.₇Ta₀.₃O₁.₄₅ and monolayer MoS₂, with two interfaces", "formula": "Mg37Mo12Ta16H8O81S24", "method": "A stack is periodic, with one perfect trigonal prismatic sheet of 12 formula units between the two faces of a film of the insulator. The film was melted and quenched alone by the learned potential PET-MAD, with every mass set to 25 u, and four hydrogens on each face, which extra anions balance (two H₂O in an oxide). Restraints kept it within 21 Å, the anions apart, and each hydrogen on an anion near its face. That potential, with D3's dispersion, laid the sheet on the film and set the stack's height. Then r²SCAN+rVV10 relaxed its atoms for up to about eight steps at Γ, and r²SCAN at one other k-point lined up the sheet and the film's middle by the potentials at their atoms. The insulator's edges are medians over 6 cells of the glass alone, which PET-MAD quenched and r²SCAN relaxed. They are from PBE0 with 1/ε∞ of exact exchange, in one snapshot of PET-MAD's zero-point and 300 K vibrations. The sheet is cut from the 2H crystal, as r²SCAN+rVV10 relaxes that. Its edges are the free sheet's in HSE06, each moved as spin–orbit coupling moves r²SCAN's. The code is our DFT code, but for the crystal, the spin–orbit shifts and the glass's ε∞, which are VASP's.", "check_against_measurements": {"summary": "This method failed its check, against 20 barriers for holes by photoemission on MoS₂ and WS₂ of one or more layers. A change of insulator was 1.31 eV off (root mean square), where 0.5 was allowed and predicting no change gives 1.28. The values were 1.0 eV off, and the worst, one each of TiO₂ and ZnO, 2.5 eV. Three changes of channel on silica were 0.95 eV off, against 0.57. Six conduction edges by internal photoemission were from 0.4 eV too low to 1.4 eV too high. These figures are from before hydrogen was tethered to the anions in the melt. The channel's gap, which the barrier for electrons subtracts, is unchecked, as are the density, the permittivity and the bonds.", "properties": {}}, "caveats": ["The barriers rest on the dipoles of the film's faces, which the potential and the assumed amount of hydrogen set, and the standard errors leave that out. The potential feels no long-range field, and nothing keeps a film unpolarised. So a stack's barriers are for the film's middle, between faces whose own can differ by 2 eV. An insulator that is grown on a sheet may meet it quite differently, and its screening of the sheet's gap isn't included.", "A stack has a gap if r²SCAN gives it over 0.3 eV at its one k-point. The others are averaged in, and the mean is unsound if they are the majority.", "By our own rule, a cell is partly crystallised if its cations' strongest Bragg peak is over half a perfect crystal's. Glassy ones have 0.15 to 0.4 of it, and some lie between.", "The hybrid's gaps of these glasses can miss those of real films by about 2 eV either way. Silica's is 9.9 eV against a measured 8.9 (Afanas'ev and Stesmans, 2000).", "The quick quench leaves defects in some films, such as molecules of water, or silicon with under four anions."], "this_stack": {"electron_barrier_ev": 2.463, "hole_barrier_ev": 1.692, "r2scan_gap_at_one_k_point_ev": 2.125}, "mean_of_all_stacks": {"electron_barrier_ev": 2.733, "hole_barrier_ev": 1.422, "percent_with_a_gap": 100.0}, "partly_crystallised": false, "strongest_bragg_peak_of_the_cations": 0.178, "closest_pair_across_without_hydrogen": {"atoms": "S–O", "angstrom": 3.13}, "hydrogens_on_no_anion": 0, "oxygens_with_two_or_more_hydrogens": 0, "quench_ps": 14.7, "structure_from_learned_potential": {"lattice_angstrom": [[11.0, 0.0, 0.0], [-5.5, 9.526, 0.0], [0.0, 0.0, 24.942]], "sites_fractional": [["Mo", 0.1707, 0.6639, 0.0583], ["S", 0.8385, 0.3305, 0.9944], ["S", 0.8364, 0.3277, 0.1195], ["Mo", 0.3371, 0.9956, 0.0576], ["S", 0.0048, 0.6635, 0.9958], ["S", 0.0038, 0.6632, 0.1204], ["Mo", 0.1701, 0.1618, 0.0569], ["S", 0.8381, 0.8274, 0.994], ["S", 0.8368, 0.83, 0.1182], ["Mo", 0.3379, 0.496, 0.0578], ["S", 0.0058, 0.1641, 0.9939], ["S", 0.0029, 0.1604, 0.1185], ["Mo", 0.5033, 0.8286, 0.0562], ["S", 0.1702, 0.4968, 0.997], ["S", 0.1702, 0.4954, 0.12], ["Mo", 0.5041, 0.3284, 0.0573], ["S", 0.1707, 0.9952, 0.995], ["S", 0.1708, 0.9965, 0.1197], ["Mo", 0.6706, 0.6623, 0.0567], ["S", 0.3375, 0.3295, 0.995], ["S", 0.3368, 0.3283, 0.1197], ["Mo", 0.839, 0.9959, 0.055], ["S", 0.5034, 0.6614, 0.9944], ["S", 0.5054, 0.6644, 0.1193], ["Mo", 0.6711, 0.1634, 0.056], ["S", 0.3355, 0.8289, 0.9949], ["S", 0.3393, 0.8306, 0.1199], ["Mo", 0.8379, 0.4957, 0.0576], ["S", 0.5023, 0.1614, 0.9948], ["S", 0.5054, 0.1622, 0.1195], ["Mo", 0.0044, 0.8293, 0.0575], ["S", 0.6711, 0.4953, 0.9948], ["S", 0.6706, 0.4965, 0.1196], ["Mo", 0.0027, 0.3277, 0.0574], ["S", 0.6702, 0.9958, 0.9931], ["S", 0.6734, 0.9967, 0.1159], ["O", 0.2794, 0.6246, 0.6674], ["Ta", 0.6702, 0.267, 0.8151], ["Mg", 0.9699, 0.3333, 0.3046], ["Mg", 0.5615, 0.0489, 0.6109], ["O", 0.8207, 0.5342, 0.3903], ["O", 0.4219, 0.6878, 0.3927], ["O", 0.0802, 0.605, 0.4293], ["Mg", 0.0671, 0.8448, 0.5836], ["O", 0.4366, 0.441, 0.7236], ["O", 0.6967, 0.6529, 0.5575], ["Mg", 0.3581, 0.1768, 0.5445], ["O", 0.5228, 0.2979, 0.3555], ["O", 0.7589, 0.9745, 0.5337], ["Mg", 0.3925, 0.2363, 0.8352], ["O", 0.8142, 0.8639, 0.2481], ["Mg", 0.3836, 0.4989, 0.5995], ["Mg", 0.4484, 0.3134, 0.6601], ["Mg", 0.506, 0.8797, 0.8257], ["O", 0.3037, 0.9979, 0.3856], ["O", 0.5773, 0.282, 0.8717], ["Ta", 0.2512, 0.9764, 0.6737], ["O", 0.0025, 0.2763, 0.7101], ["Mg", 0.5977, 0.4652, 0.5257], ["Mg", 0.3853, 0.8659, 0.3801], ["Ta", 0.3126, 0.1312, 0.3398], ["O", 0.9074, 0.0464, 0.6493], ["O", 0.0018, 0.5821, 0.8764], ["O", 0.325, 0.8166, 0.8575], ["Mg", 0.9025, 0.6409, 0.8248], ["O", 0.4479, 0.1265, 0.6602], ["O", 0.8921, 0.8136, 0.8105], ["O", 0.8161, 0.841, 0.4415], ["O", 0.8254, 0.0402, 0.3291], ["O", 0.6517, 0.4389, 0.6764], ["O", 0.2556, 0.0391, 0.8387], ["Ta", 0.1309, 0.2947, 0.3974], ["O", 0.867, 0.3182, 0.8361], ["Mg", 0.906, 0.4115, 0.436], ["O", 0.0341, 0.8038, 0.427], ["O", 0.6086, 0.5943, 0.8098], ["O", 0.9987, 0.5092, 0.6989], ["O", 0.4817, 0.2889, 0.4858], ["O", 0.0999, 0.7029, 0.5379], ["O", 0.0284, 0.0998, 0.4311], ["O", 0.674, 0.7568, 0.3451], ["Mg", 0.1083, 0.3827, 0.5288], ["Mg", 0.8152, 0.6489, 0.4524], ["O", 0.6609, 0.9685, 0.428], ["O", 0.7365, 0.6823, 0.7158], ["O", 0.7718, 0.4715, 0.7864], ["Mg", 0.9602, 0.3873, 0.7638], ["O", 0.4528, 0.3665, 0.5854], ["O", 0.5511, 0.9864, 0.3367], ["Ta", 0.8055, 0.1076, 0.6922], ["Mg", 0.607, 0.7773, 0.5643], ["O", 0.2953, 0.276, 0.3872], ["Mg", 0.5421, 0.9332, 0.5026], ["O", 0.6715, 0.873, 0.8523], ["O", 0.0896, 0.7273, 0.788], ["Ta", 0.6117, 0.7449, 0.4176], ["O", 0.9653, 0.7762, 0.3292], ["O", 0.3464, 0.826, 0.4606], ["Mg", 0.4781, 0.3734, 0.42], ["O", 0.6137, 0.9855, 0.2324], ["O", 0.1839, 0.5468, 0.7776], ["O", 0.1111, 0.9756, 0.7185], ["O", 0.2416, 0.5309, 0.8763], ["O", 0.1723, 0.4102, 0.3356], ["Ta", 0.7276, 0.1039, 0.3729], ["O", 0.206, 0.0627, 0.6114], ["O", 0.0323, 0.1736, 0.5397], ["O", 0.6104, 0.1237, 0.5353], ["O", 0.6002, 0.5714, 0.437], ["O", 0.7086, 0.5062, 0.2841], ["O", 0.6034, 0.9765, 0.6834], ["O", 0.7371, 0.2438, 0.3053], ["O", 0.7739, 0.2, 0.6289], ["O", 0.7748, 0.4801, 0.4947], ["O", 0.3858, 0.1105, 0.2769], ["Mg", 0.6387, 0.8686, 0.2866], ["O", 0.2118, 0.3444, 0.6363], ["Ta", 0.037, 0.6648, 0.3599], ["Ta", 0.7364, 0.6274, 0.6297], ["O", 0.9082, 0.7927, 0.6345], ["O", 0.1182, 0.0722, 0.3247], ["O", 0.1817, 0.8065, 0.6373], ["O", 0.9775, 0.8905, 0.5278], ["Ta", 0.1152, 0.4386, 0.6628], ["Ta", 0.7183, 0.3966, 0.3359], ["O", 0.2212, 0.7303, 0.3358], ["O", 0.4517, 0.6972, 0.2709], ["Mg", 0.7807, 0.7039, 0.296], ["O", 0.5236, 0.2754, 0.7674], ["Ta", 0.7111, 0.7999, 0.7955], ["Mg", 0.5241, 0.0772, 0.7284], ["Mg", 0.6477, 0.268, 0.4835], ["Mg", 0.8126, 0.1774, 0.5522], ["O", 0.3282, 0.9079, 0.7263], ["Mg", 0.805, 0.3885, 0.664], ["Mg", 0.4961, 0.7609, 0.6854], ["O", 0.9179, 0.3418, 0.5065], ["Mg", 0.0874, 0.1488, 0.6128], ["O", 0.9394, 0.2685, 0.3858], ["O", 0.473, 0.856, 0.5819], ["Mg", 0.3699, 0.5278, 0.7846], ["O", 0.2514, 0.9849, 0.5127], ["Mg", 0.9847, 0.9281, 0.3821], ["O", 0.7563, 0.2412, 0.7324], ["Mg", 0.3309, 0.6275, 0.4703], ["O", 0.035, 0.4396, 0.5991], ["O", 0.5351, 0.745, 0.4896], ["O", 0.3143, 0.3561, 0.827], ["Ta", 0.618, 0.4911, 0.7488], ["Ta", 0.1723, 0.6453, 0.8413], ["Mg", 0.9229, 0.5033, 0.5459], ["Mg", 0.9083, 0.8967, 0.6977], ["O", 0.1968, 0.4171, 0.4535], ["Mg", 0.5502, 0.0906, 0.2715], ["Mg", 0.1716, 0.6944, 0.7213], ["Mg", 0.9645, 0.0535, 0.2759], ["Mg", 0.3114, 0.6088, 0.3258], ["O", 0.8236, 0.5244, 0.606], ["Mg", 0.1012, 0.9131, 0.7937], ["O", 0.5091, 0.744, 0.766], ["O", 0.5755, 0.0713, 0.8044], ["Mg", 0.2736, 0.7099, 0.5889], ["O", 0.7993, 0.962, 0.7446], ["O", 0.7109, 0.2528, 0.4114], ["O", 0.9954, 0.2291, 0.2463], ["Ta", 0.1751, 0.8194, 0.4766], ["Ta", 0.9217, 0.0007, 0.4968], ["O", 0.9523, 0.4986, 0.3183], ["O", 0.5591, 0.6625, 0.6342], ["O", 0.2872, 0.5587, 0.5475], ["H", 0.6728, 0.0208, 0.2015], ["H", 0.8112, 0.8492, 0.2098], ["H", 0.0587, 0.2774, 0.2174], ["H", 0.423, 0.7113, 0.2362], ["H", 0.2936, 0.9828, 0.8529], ["H", 0.9113, 0.3929, 0.8632], ["H", 0.256, 0.5338, 0.9145], ["H", 0.264, 0.3676, 0.8564]]}, "structure_after_r2scan": {"lattice_angstrom": [[11.0, 0.0, 0.0], [-5.5, 9.526, 0.0], [0.0, 0.0, 24.942]], "sites_fractional": [["Mo", 0.2574, 0.6953, 0.055], ["S", 0.9235, 0.3613, 0.9919], ["S", 0.9239, 0.3619, 0.1173], ["Mo", 0.4241, 0.0276, 0.055], ["S", 0.0917, 0.6959, 0.9923], ["S", 0.0903, 0.6949, 0.1175], ["Mo", 0.2577, 0.1948, 0.0545], ["S", 0.9242, 0.8609, 0.9916], ["S", 0.9234, 0.8613, 0.1168], ["Mo", 0.4241, 0.5277, 0.055], ["S", 0.0911, 0.1952, 0.9917], ["S", 0.0906, 0.1941, 0.1169], ["Mo", 0.5905, 0.8611, 0.0547], ["S", 0.2571, 0.5281, 0.9929], ["S", 0.2569, 0.5276, 0.1176], ["Mo", 0.5906, 0.361, 0.0545], ["S", 0.2579, 0.0278, 0.992], ["S", 0.2574, 0.0282, 0.1174], ["Mo", 0.7568, 0.6942, 0.0542], ["S", 0.4243, 0.3615, 0.9918], ["S", 0.4242, 0.3609, 0.1173], ["Mo", 0.9242, 0.0281, 0.054], ["S", 0.5898, 0.6943, 0.9919], ["S", 0.5909, 0.6947, 0.1174], ["Mo", 0.7573, 0.1948, 0.0548], ["S", 0.4241, 0.8614, 0.9921], ["S", 0.4241, 0.861, 0.1176], ["Mo", 0.9242, 0.5285, 0.0544], ["S", 0.5905, 0.1936, 0.9924], ["S", 0.5907, 0.1948, 0.1176], ["Mo", 0.091, 0.8616, 0.0547], ["S", 0.7573, 0.5276, 0.9915], ["S", 0.7572, 0.5281, 0.1169], ["Mo", 0.0899, 0.3609, 0.0547], ["S", 0.7567, 0.0281, 0.9917], ["S", 0.7587, 0.0279, 0.1166], ["O", 0.2564, 0.6181, 0.6676], ["Ta", 0.6499, 0.2584, 0.817], ["Mg", 0.9452, 0.322, 0.304], ["Mg", 0.537, 0.0405, 0.6117], ["O", 0.7941, 0.5261, 0.3907], ["O", 0.3983, 0.6792, 0.3931], ["O", 0.0529, 0.5937, 0.4301], ["Mg", 0.042, 0.8351, 0.5853], ["O", 0.4121, 0.4318, 0.728], ["O", 0.6735, 0.6433, 0.5583], ["Mg", 0.3281, 0.1703, 0.5445], ["O", 0.5006, 0.291, 0.3556], ["O", 0.743, 0.9682, 0.5341], ["Mg", 0.3719, 0.2228, 0.8372], ["O", 0.7891, 0.8518, 0.2483], ["Mg", 0.3608, 0.4923, 0.6005], ["Mg", 0.4198, 0.3076, 0.6619], ["Mg", 0.4829, 0.8723, 0.8278], ["O", 0.2858, 0.9918, 0.3842], ["O", 0.5568, 0.2718, 0.8741], ["Ta", 0.2273, 0.9694, 0.6755], ["O", 0.9772, 0.2676, 0.7114], ["Mg", 0.5739, 0.4555, 0.5266], ["Mg", 0.3625, 0.8565, 0.3802], ["Ta", 0.2925, 0.1239, 0.3387], ["O", 0.884, 0.0398, 0.6505], ["O", 0.9904, 0.5718, 0.8773], ["O", 0.301, 0.8219, 0.8588], ["Mg", 0.8819, 0.6321, 0.8275], ["O", 0.4228, 0.1207, 0.6627], ["O", 0.8676, 0.8028, 0.8133], ["O", 0.7937, 0.8325, 0.4414], ["O", 0.8044, 0.0305, 0.3298], ["O", 0.6254, 0.4319, 0.6778], ["O", 0.2303, 0.0282, 0.8411], ["Ta", 0.1078, 0.2854, 0.3967], ["O", 0.8473, 0.3078, 0.8369], ["Mg", 0.8815, 0.4002, 0.4375], ["O", 0.0139, 0.7963, 0.4265], ["O", 0.5835, 0.5858, 0.8121], ["O", 0.9744, 0.501, 0.6988], ["O", 0.4551, 0.2806, 0.486], ["O", 0.0781, 0.6937, 0.5395], ["O", 0.0063, 0.0909, 0.4311], ["O", 0.6475, 0.7448, 0.3452], ["Mg", 0.0871, 0.3711, 0.5289], ["Mg", 0.7911, 0.6392, 0.4541], ["O", 0.6352, 0.9586, 0.4278], ["O", 0.7129, 0.6746, 0.7178], ["O", 0.7502, 0.4643, 0.7891], ["Mg", 0.9374, 0.3812, 0.7643], ["O", 0.4286, 0.359, 0.5862], ["O", 0.5291, 0.9722, 0.3351], ["Ta", 0.7809, 0.0996, 0.6933], ["Mg", 0.5862, 0.7705, 0.5648], ["O", 0.2718, 0.2672, 0.3857], ["Mg", 0.5155, 0.9235, 0.503], ["O", 0.648, 0.8643, 0.8547], ["O", 0.069, 0.7229, 0.7888], ["Ta", 0.5889, 0.7366, 0.4183], ["O", 0.9411, 0.766, 0.3295], ["O", 0.3199, 0.8153, 0.4611], ["Mg", 0.4531, 0.3656, 0.4199], ["O", 0.6033, 0.9833, 0.2286], ["O", 0.1559, 0.5373, 0.7775], ["O", 0.0864, 0.9683, 0.7201], ["O", 0.2833, 0.5698, 0.8642], ["O", 0.1466, 0.3989, 0.3342], ["Ta", 0.7048, 0.0942, 0.3727], ["O", 0.181, 0.052, 0.6122], ["O", 0.0234, 0.163, 0.5396], ["O", 0.587, 0.114, 0.5353], ["O", 0.5759, 0.5627, 0.4386], ["O", 0.684, 0.4946, 0.2836], ["O", 0.5788, 0.968, 0.6848], ["O", 0.7127, 0.2319, 0.3056], ["O", 0.7485, 0.1906, 0.6298], ["O", 0.7508, 0.4675, 0.4954], ["O", 0.367, 0.1027, 0.276], ["Mg", 0.6145, 0.8604, 0.2868], ["O", 0.1934, 0.3368, 0.6399], ["Ta", 0.0127, 0.655, 0.3611], ["Ta", 0.7125, 0.6191, 0.6307], ["O", 0.8827, 0.7859, 0.6353], ["O", 0.096, 0.0624, 0.3239], ["O", 0.1566, 0.798, 0.6395], ["O", 0.9559, 0.8734, 0.5257], ["Ta", 0.0932, 0.4298, 0.6643], ["Ta", 0.6968, 0.3881, 0.3361], ["O", 0.1961, 0.7191, 0.3367], ["O", 0.4267, 0.6914, 0.2703], ["Mg", 0.7557, 0.6921, 0.2971], ["O", 0.5032, 0.2679, 0.77], ["Ta", 0.6872, 0.7923, 0.7972], ["Mg", 0.5007, 0.0699, 0.7299], ["Mg", 0.6177, 0.2552, 0.4828], ["Mg", 0.7864, 0.1677, 0.5526], ["O", 0.3047, 0.8994, 0.7274], ["Mg", 0.7793, 0.3793, 0.6654], ["Mg", 0.4722, 0.7515, 0.6876], ["O", 0.8975, 0.3306, 0.5073], ["Mg", 0.0663, 0.1421, 0.6151], ["O", 0.9151, 0.2575, 0.386], ["O", 0.4505, 0.8483, 0.582], ["Mg", 0.3507, 0.5203, 0.7933], ["O", 0.2317, 0.9786, 0.513], ["Mg", 0.9618, 0.9195, 0.382], ["O", 0.7321, 0.2345, 0.7334], ["Mg", 0.3074, 0.6182, 0.4707], ["O", 0.0113, 0.424, 0.6002], ["O", 0.5123, 0.7379, 0.4902], ["O", 0.288, 0.3373, 0.8305], ["Ta", 0.5944, 0.4828, 0.751], ["Ta", 0.157, 0.6475, 0.8391], ["Mg", 0.9, 0.4927, 0.5473], ["Mg", 0.8834, 0.8888, 0.6987], ["O", 0.175, 0.4077, 0.4529], ["Mg", 0.5297, 0.0788, 0.2706], ["Mg", 0.1454, 0.6871, 0.7192], ["Mg", 0.941, 0.0413, 0.2761], ["Mg", 0.2881, 0.599, 0.3262], ["O", 0.7998, 0.5153, 0.6072], ["Mg", 0.0756, 0.9087, 0.7955], ["O", 0.4893, 0.7394, 0.7677], ["O", 0.5548, 0.0633, 0.8056], ["Mg", 0.2513, 0.7019, 0.5896], ["O", 0.7761, 0.9547, 0.7463], ["O", 0.687, 0.2426, 0.4112], ["O", 0.9583, 0.2107, 0.2441], ["Ta", 0.1503, 0.8114, 0.478], ["Ta", 0.9045, 0.9915, 0.4976], ["O", 0.9261, 0.4863, 0.3197], ["O", 0.5369, 0.6546, 0.6356], ["O", 0.2637, 0.5491, 0.548], ["H", 0.6902, 0.0405, 0.21], ["H", 0.7835, 0.8354, 0.2102], ["H", 0.0222, 0.2591, 0.2152], ["H", 0.397, 0.7016, 0.2352], ["H", 0.2668, 0.9682, 0.8535], ["H", 0.8943, 0.383, 0.8635], ["H", 0.3333, 0.5973, 0.8978], ["H", 0.2322, 0.3381, 0.8601]]}, "definitions": "The barrier for holes is the channel's valence edge less the insulator's, and that for electrons is the insulator's conduction edge less the channel's. By our own rule, the glass's valence edge passes over one filled level for every 20 anions, which in oxides usually puts it 0.2 to 0.7 eV under the highest, and with nitrogen can put it further. Its conduction edge passes over up to as many empty levels that are spread over fewer than ten atoms.", "run_times": ["r²SCAN and HSE06 on the channel in our DFT code, 2 runs (3 to 12 atoms): 8 to 30 s each on 16 vCPUs (AMD EPYC, Intel Xeon).", "melt, quench and vibrations of the glass with PET-MAD, 6 runs (115 atoms): 2,219 to 2,625 s each on 4 vCPUs (AMD EPYC).", "r²SCAN relaxation of the glass in our DFT code, 6 runs (115 atoms): 159 to 523 s each on 16 vCPUs (AMD EPYC).", "levels of the glass in our DFT code, once with HSE06 and twice with dielectric-dependent PBE0, 6 runs (115 atoms): 299 to 588 s each on 16 vCPUs (AMD EPYC).", "melt and quench of the film with PET-MAD, 16 runs (142 atoms): 859 to 3,323 s each on 4 vCPUs (AMD EPYC, Intel Xeon).", "relaxation of the sheet on the film with PET-MAD and D3, 16 runs (178 atoms): 377 to 754 s each on 4 vCPUs (AMD EPYC, Intel Xeon).", "r²SCAN+rVV10 relaxation of the stack in our DFT code, 16 runs (178 atoms): 63 to 123 s each on 16 vCPUs (AMD EPYC)."]}